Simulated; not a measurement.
{"formula": "NbF5", "space_group": "Pnma", "property": "electric field gradients and quadrupole couplings", "method": {"name": "r²SCAN+rVV10", "program": "dft", "known_error": "In our tests on 74 crystals, 83 quadrupole couplings of various elements lay typically 10% from the measured ones, and within 25% four times in five, though small ones can be far off."}, "notes": ["The gradients are for atoms at rest. Vzz is the tensor's principal value of largest size. A coupling is the size of eQVzz/h, for the isotope's tabulated quadrupole moment Q (Stone, IAEA, INDC(NDS)-0833, 2021). A site's number counts its element's sites in the structure's order.", "The remaining notes are on the crystal's structure and ground state.", "The gap of a halide in r²SCAN+rVV10 is typically 25 to 35% too narrow, by our tests."], "values": {"sites": {"Nb": {"Vzz_1e21_V_per_m2": -10.7, "asymmetry": 0.26, "Vzz_axis": "towards a neighbouring F", "isotope": "93Nb", "quadrupole_coupling_size_MHz": 82.5, "highest_NQR_line_MHz": 13.7}, "F1": {"Vzz_1e21_V_per_m2": 10.4, "asymmetry": 0.47}, "F2": {"Vzz_1e21_V_per_m2": 5.27, "asymmetry": 0.28}, "F3": {"Vzz_1e21_V_per_m2": 5.16, "asymmetry": 0.4}, "F4": {"Vzz_1e21_V_per_m2": 3.33, "asymmetry": 0.3}}}, "structure": {"cell": {"a": 13.344, "b": 5.642, "c": 4.813}, "sites": [["Nb", "4c", 0.0946, 0.25, 0.1783], ["F", "4a", 0, 0, 0], ["F", "4c", 0.1461, 0.25, 0.8189], ["F", "4c", 0.4927, 0.25, 0.0578], ["F", "8d", 0.1718, 0.0064, 0.3082]], "relaxed_in": "r²SCAN+rVV10", "starting_structure": "a guess, made by putting other elements into another crystal's structure, and relaxing or resizing it with learned potentials"}, "ground_state": {"method": "r²SCAN+rVV10", "program": "dft", "energy_above_hull_meV_per_atom": 14, "magnetic_order": "none"}, "notes_on_the_results": {"notes": ["By Löwdin's projections, Nb's d orbitals hold 2.65 electrons, and dxy + dx²−y² − (dxz + dyz)/2 − dz² is −0.07, with z along the axis of Vzz. These counts move charge from anions to cations, so they compare only between sites with like neighbours, and to about 0.03 electron. A positive imbalance makes Vzz more positive, but uneven p orbitals, which aren't counted, often outweigh it.", "The remaining notes are on the crystal's structure and ground state.", "The crystal's relaxation began in space group P2_12_12_1 with 24 atoms in the primitive cell, and ended within 0.03 Å of the higher symmetry of space group Pnma.", "Started from a learned potential's guess instead, DFT relaxes the crystal into another form, with space group P2_12_12_1 and 13.76 Å³ per atom, which is 3 meV per atom lower.", "The crystal lies 14 meV per atom above another structure of this formula, one from the Materials Project in space group C2/m."]}, "run_times": {"this_property": ["r²SCAN+rVV10 single point with electric field gradients (24 atoms, 120 k-points): 20 s on 16 vCPUs (AMD EPYC).", "r²SCAN+rVV10 single point (24 atoms, 120 k-points): 22 s on 16 vCPUs (AMD EPYC).", "Together these used 11 vCPU-minutes."]}}